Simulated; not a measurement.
{"formula": "La6AsP2Se3", "space_group": "C2/m", "property": "Bader charges", "method": {"name": "r²SCAN+rVV10, with Bader's analysis of the density", "program": "our DFT code", "known_error": "In our tests on over 100 crystals, our DFT code's and VASP's mean charges of an element differed by 0.01 e in the median, and by about 0.3 e at most, in perchlorates, where our DFT code's match a calculation with all the electrons."}, "notes": ["A Bader charge is not an oxidation state: in a salt it's usually smaller, and in an alloy it also counts how the atoms share the space.", "Our own script averages the atoms' charges, and gives any maximum of the density on a bond between two like atoms of a non-metal or metalloid to those atoms.", "Electrons between the atoms, as in an electride, count as an atom's unless the density has a maximum there."], "values": {"mean_charges_e": {"La": 1.63, "As": -1.77, "P": -1.86, "Se": -1.43}, "mean_basin_volumes_Å3": {"La": 23.0, "As": 34.2, "P": 32.4, "Se": 33.8}}, "structure": {"cell": {"a": 18.802, "b": 4.288, "c": 8.638, "beta": 103.72}, "sites": [["La", "4i", 0.1657, 0, 0.0946], ["La", "4i", 0.1706, 0, 0.5744], ["La", "4i", 0.4957, 0, 0.7527], ["As", "2a", 0, 0, 0], ["P", "4i", 0.3331, 0, 0.6665], ["Se", "2c", 0, 0, 0.5], ["Se", "4i", 0.3342, 0, 0.1668]], "relaxed_in": "r²SCAN+rVV10", "starting_structure": "a calculated one from the Alexandria database"}, "ground_state": {"method": "r²SCAN+rVV10", "program": "our DFT code", "energy_above_hull_meV_per_atom": 0, "magnetic_order": "none"}, "run_times": {"this_property": ["Our DFT code, r²SCAN+rVV10 single point with Bader charges (12 atoms, 288 k-points): 28 s on 16 vCPUs (AMD EPYC)."]}}